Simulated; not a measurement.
{"material": "amorphous As₃₃Te₆₇", "nominal_atomic_percent": {"As": 33.0, "Te": 67.0}, "how_its_cells_were_made": "A learned potential (a NEP) cooled 6 melts of about 100 atoms (starting temperature 1200 K) at 0.7 K/ps, under 0.3 GPa, and another, PET-MAD, annealed them. VASP, in r²SCAN+rVV10 without spin, then relaxed each glass's atoms and volume at 0 K. The melts were cooled under a load, which was chosen to bring six trial glasses near their measured densities. So fast a quench leaves more disorder than a real glass has, and the composition may really crystallise or unmix.", "cell": "Number 1 of 6. One cell's values scatter about the glass's.", "atoms_in_the_cell": {"As": 32, "Te": 65}, "structure": {"method": "A learned potential's quench, last relaxed in r²SCAN+rVV10 by our DFT code.", "cubic_cell_side_angstrom": 14.772, "positions_angstrom": {"As": [[14.08, 7.93, 5.98], [6.46, 2.26, 6.1], [6.74, 7.41, 9.6], [12.49, 12.89, 3.84], [5.09, 2.13, 13.96], [7.65, 5.62, 6.21], [8.07, 8.46, 4.2], [14.29, 12.28, 2.16], [0.09, 3.8, 9.07], [12.11, 13.99, 10.5], [12.81, 6.4, 9.76], [3.63, 11.16, 10.54], [2.65, 4.49, 13.52], [1.43, 3.42, 0.69], [9.02, 14.64, 12.35], [0.47, 1.45, 14.17], [0.59, 5.16, 12.43], [1.21, 6.49, 6.62], [11.59, 14.71, 6.6], [3.1, 12.36, 7.02], [11.42, 0.59, 12.49], [14.58, 4.4, 6.66], [3.02, 8.76, 3.94], [8.98, 7.73, 6.38], [6.75, 12.45, 12.75], [6.61, 11.83, 0.43], [13.94, 9.43, 8.0], [3.04, 2.26, 12.55], [12.37, 13.71, 14.08], [4.98, 11.93, 8.63], [3.59, 0.01, 7.02], [1.75, 14.58, 10.28]], "Te": [[4.02, 3.16, 5.85], [14.74, 13.7, 12.05], [14.09, 2.87, 12.26], [1.33, 10.42, 13.03], [0.3, 3.17, 3.47], [11.67, 8.73, 9.06], [10.45, 7.47, 3.42], [5.53, 11.37, 4.25], [2.87, 13.3, 0.74], [3.19, 8.95, 9.1], [0.98, 9.94, 5.23], [13.76, 9.8, 14.29], [9.5, 2.45, 7.62], [2.19, 6.26, 4.15], [14.18, 5.89, 0.03], [1.85, 7.09, 0.72], [11.11, 11.53, 7.58], [14.5, 9.69, 2.34], [12.14, 1.89, 8.32], [10.46, 8.71, 13.25], [2.71, 7.93, 13.03], [11.47, 1.32, 4.25], [5.55, 5.91, 7.78], [6.11, 14.05, 1.81], [8.43, 11.08, 4.38], [0.63, 8.16, 9.84], [0.69, 1.34, 8.37], [1.1, 12.55, 8.77], [6.77, 5.36, 3.72], [8.5, 3.76, 13.16], [3.72, 2.3, 1.46], [4.54, 13.81, 12.35], [8.69, 14.74, 3.02], [5.52, 14.31, 9.72], [6.89, 8.71, 0.83], [5.16, 6.98, 2.03], [12.42, 11.63, 11.56], [9.63, 10.99, 11.39], [4.12, 2.98, 10.25], [11.22, 3.5, 1.47], [7.68, 9.29, 8.07], [5.91, 4.65, 13.69], [13.28, 0.82, 1.09], [9.89, 5.97, 1.15], [10.79, 5.47, 11.12], [8.57, 5.42, 9.45], [10.09, 12.85, 0.48], [13.93, 13.8, 5.77], [8.14, 1.97, 11.02], [7.88, 7.62, 13.15], [10.19, 3.6, 5.19], [5.86, 10.18, 11.63], [7.02, 2.22, 3.48], [1.84, 12.87, 3.3], [8.83, 1.79, 0.45], [6.17, 14.43, 6.46], [2.83, 0.9, 4.68], [13.32, 5.11, 2.93], [10.5, 10.17, 0.93], [4.94, 9.06, 5.72], [11.53, 10.61, 5.03], [9.37, 13.53, 9.89], [4.14, 10.91, 0.33], [2.34, 5.02, 9.77], [12.33, 5.65, 7.29]]}}, "density": {"method": "The volume that VASP's r²SCAN+rVV10 gave after the learned potential's quench.", "known_error": "It was about 4% under the measured density in 32 chalcogenide glasses and films.", "g_per_cm3": 5.51}, "thermal_conductivity": {"method": "Calculated by the harmonic theory of Allen and Feldman, in r²SCAN+rVV10 without spin, by our plane-wave PAW DFT code. That relaxed the cell's atoms again at its volume, to 0.003 eV/Å, and found its force constants by perturbation theory, at 300 eV and Γ. They were interpolated to 4×4×4 wavevectors. The long-ranged forces of the Born charges are left out in this cell, where the filled and empty levels at that k-point, which may be a defect's, lie within 0.5 eV, and the levels there are smeared by 0.05 eV. A mode's diffusivity sums its couplings to the others by the heat flux, and we gave that sum's delta function a Gaussian's standard deviation of 0.29 meV, which is four spacings of the lower half of the modes. The modes have Bose–Einstein statistics, and the structure is frozen at every temperature. Anharmonicity, the long free paths of sound waves, any electrons' heat and a film's interfaces are left out.", "known_error": "It usually reads low, and it failed its check on changes. For about 35 chalcogenide glasses and films at room temperature, it gave a median of about 0.75 of the measured value, and 0.6 to 1.15 for eight in ten. Most bulk selenides read about 0.7, as did Ge₂Sb₂Te₅, the best-measured film, while one laboratory's films and two Te-rich glasses mostly read high. It followed the changes among bulk Ge–Ga–Se glasses, but among like tellurides it did worse than assuming none. Other temperatures are unchecked, and many such glasses soften or crystallise below 600 K.", "at_300_k_w_per_m_k": 0.131, "along_x_y_and_z_at_300_k_w_per_m_k": [0.125, 0.138, 0.13], "by_temperature_w_per_m_k": {"100 K": 0.124, "150 K": 0.128, "200 K": 0.13, "250 K": 0.13, "300 K": 0.131, "400 K": 0.131, "500 K": 0.131, "600 K": 0.132}}, "run_times": ["r²SCAN+rVV10 relaxation, perturbation theory and Allen–Feldman sums in our DFT code (97 atoms): 1,103 s on 16 vCPUs (AMD EPYC)."]}